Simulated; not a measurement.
{"conductor": "CoSi2 (fluorite)", "space_group": "Fm-3m (225)", "shape": "a free-standing (111) film with both faces ending in Si that, as cut, lies 0.77 Å above the next layer, of Co", "atoms_in_the_bare_cut's_repeat": "Co2Si4", "cover_on_the_upper_face": "O", "nominal_thickness_nm_at_r²SCAN's_lattice": 0.61, "series": ["The (111) films of CoSi2 (fluorite) with both faces ending in Si that, as cut, lies 0.77 Å above the next layer, of Co, with O on the upper face", "Covers on the 0.61 nm (111) film of CoSi2 (fluorite) with both faces ending in Si that, as cut, lies 0.77 Å above the next layer, of Co"], "about": "The ballistic conductance counts the channels that are open along the current, with the atoms at rest. It's the most that this perfect periodic structure could pass, with ideal contacts, and isn't a resistivity: a real line conducts far less once it's longer than a mean free path, and roughness can scatter its surface's states most.", "method": "Plane-wave PAW DFT in VASP, in r²SCAN, PBEsol and RPBE, at 450 eV, with the datasets O, Si and Co, about 13 Å of vacuum and no dipole correction. The structure is r²SCAN's, and in PBEsol and RPBE it's scaled evenly to that method's own bulk volume, without being relaxed again. The self-consistent run, which gives the work function, has a Gaussian smearing of 0.06 eV, and k-points that span 60 Å or more. In its fixed potential we took the bands and their slopes at 1645 k-points in r²SCAN, on a mesh that is 3 times as fine near the Fermi level. Our own script then continued each level linearly across its cell of that mesh, found the chemical potential at 300 K, and averaged the number of open channels over the electrons' energies. The bulk's values are calculated likewise, along the same direction. The nominal thickness is that of a layer that holds the conductor's atoms at the bulk's mean volume for an atom. The adsorption energy is over the bare film and half of a molecule of O2, at 0 K and with no zero-point energy, so a negative one binds. 1 fΩ m² is 10⁻¹⁵ Ω m², and one quantum is 77.5 µS.", "structure_found_by": "It's a flat cut through the crystal. It keeps r²SCAN's bulk lattice along its plane, in the shortest repeat. PBEsol relaxed all its atoms, both as cut and from a shaken start with no symmetry. The shaken one ended no lower, to within 4 meV, so r²SCAN then relaxed the other. Longer repeats and other packings weren't searched, so it needn't be the lowest form, and a real film might reconstruct or break up. One O atom in each repeat was then set on the upper face at 6 places in turn, and the whole film was shaken and relaxed in PBEsol. Those ended up to 0.00 eV apart, and r²SCAN relaxed the lowest, in any symmetry that it nearly had and that cost it no energy. Other coverages, other orders and starts beneath the face weren't tried. The cover has one atom in each repeat of the bare film, or 8.2 per nm². It's perfectly ordered, so it changes the bands but scatters nothing. Its atoms lie 3.8 Å apart, in rows that are 3.3 Å apart and run at 60° to [10-1] and 30° to [1-21]. r²SCAN's relaxation has 0.1 eV of smearing, and k-points that span 40 Å or more. With those it also tried a start with parallel moments and one with mixed signs. No moment of 0.1 μB stayed that lowers the cell by 3 meV, so the final runs start with no spin.", "tests": "Our sums gave free electrons' exact conductance within 1% in one, two and three dimensions, but they can miscount at a node or a small gap, usually upwards, unless the mesh there is very fine. Several metals' bulk conductances are within about 1% of those that a second code, our DFT code, gave by another method, and CoSi's and CuAl2's within 3%. A finer mesh moved most tested bulks' by at most about 1%. In seven films, of Cu, Ru, Mo, NiAl, MoP, CoSi and NbAs, a cutoff of 600 eV, 5 Å more vacuum, denser k-points or a finer mesh for the bands moved r²SCAN's conductance by at most 1.1%, its excess energy by 0.4% and its work function by 0.03 eV (0.7%). ", "lab_check": "The conductance hasn't been checked against measurements. The work functions missed our check, on 24 clean faces of ten elements, in films of 1.5 nm or more, against Derry, Kern and Worth's recommended values (as arXiv:1902.07811 quotes them). On average r²SCAN's were 0.28 eV (5.9%) off, PBEsol's 0.20 eV (4.2%) and RPBE's 0.41 eV (8.7%), mostly too low, where our mark was 5%. Their changes between faces were 38 to 43% off, against a mark of 35%, though about 89% had the right sign.", "results": {"r²SCAN": {"ballistic_conductance_along": {"[10-1]": {"in_quanta_of_2e2_over_h_per_nm_of_width": 5.99, "per_area_of_the_cross_section_per_fOhm_m2": 0.757, "the_bulk's_per_fOhm_m2": 0.799, "over_the_bulk's": 0.948, "over_the_bare_film's": 0.708, "quanta_with_the_chemical_potential_shifted_by_eV": {"-0.2": 4.53, "-0.1": 6.25, "+0.1": 5.4, "+0.2": 4.76}, "conductivity_over_the_bulk's_if_all_states_had_one_lifetime": 0.543}, "[1-21]": {"in_quanta_of_2e2_over_h_per_nm_of_width": 7.03, "per_area_of_the_cross_section_per_fOhm_m2": 0.888, "the_bulk's_per_fOhm_m2": 0.812, "over_the_bulk's": 1.09, "over_the_bare_film's": 0.857, "quanta_with_the_chemical_potential_shifted_by_eV": {"-0.2": 4.82, "-0.1": 6.9, "+0.1": 6.49, "+0.2": 5.88}, "conductivity_over_the_bulk's_if_all_states_had_one_lifetime": 0.691}}, "density_of_states_at_the_chemical_potential_per_eV_and_atom_of_the_conductor": 0.557, "the_bulk's_density_of_states": 0.32, "mean_of_the_two_faces'_work_functions_eV": 6.25, "adsorption_energy_eV_per_atom": -2.48}, "PBEsol": {"lengths_scaled_by": 0.9999, "ballistic_conductance_along": {"[10-1]": {"in_quanta_of_2e2_over_h_per_nm_of_width": 5.98, "per_area_of_the_cross_section_per_fOhm_m2": 0.756, "the_bulk's_per_fOhm_m2": 0.804, "over_the_bulk's": 0.94, "over_the_bare_film's": 0.712, "quanta_with_the_chemical_potential_shifted_by_eV": {"-0.2": 4.39, "-0.1": 6.11, "+0.1": 5.37, "+0.2": 4.7}, "conductivity_over_the_bulk's_if_all_states_had_one_lifetime": 0.519}, "[1-21]": {"in_quanta_of_2e2_over_h_per_nm_of_width": 7.02, "per_area_of_the_cross_section_per_fOhm_m2": 0.886, "the_bulk's_per_fOhm_m2": 0.819, "over_the_bulk's": 1.08, "over_the_bare_film's": 0.86, "quanta_with_the_chemical_potential_shifted_by_eV": {"-0.2": 4.65, "-0.1": 6.69, "+0.1": 6.47, "+0.2": 5.8}, "conductivity_over_the_bulk's_if_all_states_had_one_lifetime": 0.663}}, "density_of_states_at_the_chemical_potential_per_eV_and_atom_of_the_conductor": 0.606, "the_bulk's_density_of_states": 0.337, "mean_of_the_two_faces'_work_functions_eV": 6.09, "adsorption_energy_eV_per_atom": -2.46}, "RPBE": {"lengths_scaled_by": 1.0134, "ballistic_conductance_along": {"[10-1]": {"in_quanta_of_2e2_over_h_per_nm_of_width": 5.95, "per_area_of_the_cross_section_per_fOhm_m2": 0.741, "the_bulk's_per_fOhm_m2": 0.783, "over_the_bulk's": 0.947, "over_the_bare_film's": 0.715, "quanta_with_the_chemical_potential_shifted_by_eV": {"-0.2": 4.28, "-0.1": 5.98, "+0.1": 5.32, "+0.2": 4.67}, "conductivity_over_the_bulk's_if_all_states_had_one_lifetime": 0.524}, "[1-21]": {"in_quanta_of_2e2_over_h_per_nm_of_width": 6.95, "per_area_of_the_cross_section_per_fOhm_m2": 0.866, "the_bulk's_per_fOhm_m2": 0.798, "over_the_bulk's": 1.09, "over_the_bare_film's": 0.861, "quanta_with_the_chemical_potential_shifted_by_eV": {"-0.2": 4.53, "-0.1": 6.5, "+0.1": 6.41, "+0.2": 5.75}, "conductivity_over_the_bulk's_if_all_states_had_one_lifetime": 0.67}}, "density_of_states_at_the_chemical_potential_per_eV_and_atom_of_the_conductor": 0.638, "the_bulk's_density_of_states": 0.354, "mean_of_the_two_faces'_work_functions_eV": 5.96, "adsorption_energy_eV_per_atom": -2.14}}, "agreement_on_the_conductance_per_area": {"[10-1]": {"range_across_methods_as_percent_of_their_mean": 2, "it_is": "below the bulk's in every method"}, "[1-21]": {"range_across_methods_as_percent_of_their_mean": 3, "it_is": "above the bulk's in every method"}}, "inside_the_film": {"about": "In r²SCAN. The shares of the conductance along [10-1] weigh each state by its projections on the atoms' spheres, which favour d orbitals.", "layers": 6, "spacings_of_the_top_layers_in_the_bulk_and_here_A": [[0.767, 0.774], [0.767, 0.867], [1.534, 1.426]], "the_cover": {"atoms_per_nm2": 8.2, "height_over_the_conductor's_highest_atom_A": 0.99, "bonds_within_1.25_times_its_shortest_A": {"Si": [1.6]}, "percent_of_the_conductance": 6.0}, "percent_of_the_conductance_by_layer_from_the_top": [["Si", 4.4], ["Co", 33.9], ["Si", 4.7], ["Si", 4.0], ["Co", 40.1], ["Si", 6.9]]}, "structure_in_r²SCAN": {"repeat_A": [[3.757, 0.0, 0.0], [1.8785, 3.2536, 0.0]], "currents'_directions": {"[10-1]": [1.0, 0.0, 0.0], "[1-21]": [0.0, -1.0, 0.0]}, "atoms_A": [["Si", -0.044, 0.105, 7.487], ["Co", 3.719, 2.278, 8.148], ["Si", 1.841, 1.194, 8.989], ["Si", 3.676, 2.253, 10.415], ["Co", 1.877, 1.214, 11.282], ["Si", -0.03, 0.113, 12.055], ["O", 1.057, 0.741, 13.048]]}, "run_times": ["r²SCAN relaxation of a bulk crystal, in VASP, 2 runs (3 atoms): 20 to 49 s each on 16 vCPUs (AMD EPYC).", "r²SCAN bands of a bulk crystal, in VASP (3 atoms): 301 s on 32 vCPUs (AMD EPYC).", "PBEsol relaxation of a bulk crystal, in VASP, 2 runs (3 atoms): 12 to 26 s each on 16 vCPUs (AMD EPYC).", "PBEsol bands of a bulk crystal, in VASP (3 atoms): 138 s on 32 vCPUs (AMD EPYC).", "RPBE relaxation of a bulk crystal, in VASP, 2 runs (3 atoms): 9 to 20 s each on 16 vCPUs (AMD EPYC).", "RPBE bands of a bulk crystal, in VASP (3 atoms): 169 s on 32 vCPUs (AMD EPYC).", "PBEsol relaxation of a film, in VASP, 9 runs (6 to 7 atoms): 38 to 824 s each on 16 vCPUs (AMD EPYC).", "r²SCAN relaxation of a film, in VASP, 2 runs (6 to 7 atoms): 180 to 425 s each on 16 vCPUs (AMD EPYC).", "r²SCAN single point of a film, in VASP, 5 runs (6 to 7 atoms): 65 to 558 s each on 16 vCPUs (AMD EPYC, Intel Xeon).", "r²SCAN bands of a film, in VASP, 2 runs (6 to 7 atoms): 671 to 4,356 s each on 16 vCPUs (AMD EPYC, Intel Xeon).", "r²SCAN single point of a bulk crystal, in VASP (3 atoms): 129 s on 16 vCPUs (AMD EPYC).", "PBEsol bands of a film, in VASP, 2 runs (6 to 7 atoms): 401 to 1,878 s each on 16 vCPUs (Intel Xeon).", "PBEsol single point of a bulk crystal, in VASP (3 atoms): 29 s on 16 vCPUs (AMD EPYC).", "RPBE bands of a film, in VASP, 2 runs (6 to 7 atoms): 410 to 2,278 s each on 16 vCPUs (AMD EPYC).", "RPBE single point of a bulk crystal, in VASP (3 atoms): 45 s on 16 vCPUs (AMD EPYC).", "PBEsol relaxation of a film, in VASP, which ended unfinished (7 atoms): 941 s on 16 vCPUs (AMD EPYC).", "r²SCAN relaxation of a molecule, in VASP, 2 runs (2 atoms): 24 to 63 s each on 16 vCPUs (AMD EPYC).", "r²SCAN single point of a molecule, in VASP (2 atoms): 34 s on 16 vCPUs (AMD EPYC).", "PBEsol single point of a film, in VASP (6 atoms): 32 s on 16 vCPUs (AMD EPYC).", "PBEsol relaxation of a molecule, in VASP, 2 runs (2 atoms): 14 to 30 s each on 16 vCPUs (AMD EPYC).", "PBEsol single point of a molecule, in VASP (2 atoms): 14 s on 16 vCPUs (AMD EPYC).", "RPBE single point of a film, in VASP (6 atoms): 38 s on 16 vCPUs (AMD EPYC).", "RPBE relaxation of a molecule, in VASP, 2 runs (2 atoms): 17 to 28 s each on 16 vCPUs (AMD EPYC).", "RPBE single point of a molecule, in VASP (2 atoms): 13 s on 16 vCPUs (AMD EPYC)."]}